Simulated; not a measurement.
{"material": "amorphous As₇Se₉₃", "family": "infrared chalcogenide glasses", "design": {"base": "Se", "second": "As", "second_percent": 7, "third": null, "third_percent": 0, "fourth": null, "fourth_percent": 0}, "nominal_atomic_percent": {"As": 7.0, "Se": 93.0}, "method": "One cell of this glass, which learned potentials quenched from the melt and DFT then relaxed. One cell's values scatter about the glass's. The melts were cooled under a load, which was chosen to bring six trial glasses near their measured densities. So fast a quench leaves more disorder than a real glass has, and the composition may really crystallise or unmix. The cells were relaxed in r²SCAN+rVV10 at one k-point, without spin, first by VASP and then more tightly by our DFT code, which moved this cell's atoms by up to 1.58 Å. The density, the neighbours, the spectrum and HSE06's levels are our DFT code's, of the cells as it left them. The moduli, the formation energy and any dielectric constant are VASP's, of the cells as VASP had left them. A cell counts as relaxed if no force is over 0.15 eV/Å. A learned potential proposes how the ions follow a strain or a field, and directions in which it slides are pinned. That can leave one cell's modulus a fifth too high. The moduli are Voigt's averages, an upper bound. Neighbours are counted within 0.4 Å of the sum of their covalent radii but not across four-membered rings, and their means are over the atoms. The mean bond length averages each kind of bond's median. The formation energy is from the elements' crystals and molecules, whose runs had their own cutoff and k-meshes, with no correction. The electrons' responses are plain r²SCAN's. The spectrum is our DFT code's, of independent electrons on a 2×2×2 mesh, with the empty bands raised by HSE06's shift. Tauc's line is fitted where α is 100,000 to 400,000 per cm. The index is at 1550 nm, from that spectrum alone. The index leaves out the defects' absorption, below the Tauc gap or under 0.25 eV in r²SCAN. From that cut up to the foot of the range of Tauc's fit, or to 0.2 eV above the cut if that is higher, ε₂ is capped by a curve of Tauc's form, (1 − cut/E)², which is scaled to meet the spectrum there, so that ε₂ falls to zero with no step. That shape is a choice. The cut, and the share of ε₂ that the cap keeps, are the whole glass's. A nearly gapless cell's index can be a fifth from the others'. In plain r²SCAN this cell's gap is 1.10 eV at Γ, but 1.02 eV on the spectrum's mesh, so a gap at Γ overstates its band gap.", "check_against_measurements": {"summary": "Against measurements on chalcogenide films and glasses, this method's mean error, and its root-mean-square error in a change, were: density 3% low and 4% (32 cases, and 1 with no value); Young's modulus 14% low and 20% (32 cases); index 7% high and 11% (18 cases); dielectric constant κ 4% high and 24% (8 cases, and 2 with no value); Tauc gap 22% low and 29% (27 cases). Over amorphous materials of all sorts, they were 1% high and 2% for 50 bond lengths, and 1% high and 13% for 53 coordination numbers. Between like materials the Tauc gap did no better than predicting no change. There were too few cases to judge dielectric constant κ. No formation energy or thermal conductivity was compared. The check didn't have the cap on the spectrum, or our DFT code's relaxation, spectra and levels, so the errors with those are untested.", "properties": {"density": {"bar": "met", "least_change_taken_as_resolved": "10%"}, "Young's modulus": {"bar": "missed, with an error in a change of 20%, against a bar of 13% and 44% for predicting no change", "least_change_taken_as_resolved": "22%"}, "refractive index": {"bar": "missed, with an error in a change of 11%, against a bar of 3.5% and 22% for predicting no change", "least_change_taken_as_resolved": "13%"}, "mean bond length": {"bar": "missed, with an error in a change of 2.7% among films, against a bar of 2% and 22% for predicting no change", "least_change_taken_as_resolved": "4%"}, "mean coordination number": {"bar": "missed, with an error in a change of 13% (15% among films), against a bar of 10% and 69% for predicting no change", "least_change_taken_as_resolved": "17%"}}, "failed": {"Tauc gap, between like materials": "an error in a change of 29%, against a bar of 9% and 24% for predicting no change"}}, "atoms_in_the_cell": {"As": 6, "Se": 92}, "density_g_per_cm3": 4.174, "youngs_modulus_gpa": null, "mean_coordination": 2.061, "mean_bond_length_angstrom": 2.368, "formation_energy_ev_per_atom": 0.078, "static_dielectric_constant": 9.411, "refractive_index": 2.643, "tauc_gap_ev": 1.447, "bulk_modulus_gpa": null, "shear_modulus_gpa": null, "electronic_dielectric_constant": 6.987, "hse06_gap_between_levels_at_gamma_ev": 1.607, "failures": [], "structure_from_the_learned_potential": {"cubic_cell_side_angstrom": 14.501, "positions_angstrom": {"As": [[4.034, 11.68, 14.332], [11.858, 14.133, 6.531], [11.194, 5.54, 2.193], [7.495, 6.368, 13.304], [6.392, 6.609, 6.206], [2.453, 7.061, 9.894]], "Se": [[6.622, 9.895, 5.888], [1.988, 10.122, 11.87], [11.019, 2.771, 8.544], [1.223, 3.197, 9.382], [11.644, 0.178, 2.445], [3.05, 14.252, 11.395], [3.44, 10.678, 10.075], [1.566, 4.286, 1.32], [6.185, 13.517, 8.217], [2.863, 6.928, 7.521], [1.083, 12.214, 5.366], [6.93, 7.892, 0.654], [10.382, 9.575, 9.392], [8.644, 4.281, 10.645], [13.408, 6.368, 8.789], [10.405, 9.501, 5.205], [11.007, 2.863, 14.262], [6.975, 10.289, 8.276], [13.585, 10.161, 13.796], [13.008, 9.141, 2.49], [9.897, 12.556, 14.105], [9.057, 0.509, 10.646], [10.78, 10.78, 11.388], [6.073, 3.248, 14.457], [13.901, 7.798, 13.989], [9.08, 11.256, 8.367], [11.548, 7.336, 13.528], [0.269, 7.995, 9.892], [3.67, 11.136, 3.361], [7.709, 0.019, 1.849], [2.371, 4.786, 10.698], [8.273, 6.032, 7.596], [5.184, 0.754, 11.215], [4.858, 2.267, 9.48], [14.415, 2.261, 12.903], [8.884, 7.807, 12.134], [4.466, 3.661, 12.806], [11.216, 1.355, 10.433], [12.329, 13.0, 8.632], [9.051, 0.906, 4.879], [12.734, 10.036, 4.53], [8.53, 10.754, 0.131], [2.334, 1.067, 6.894], [12.969, 10.908, 7.731], [13.839, 2.991, 10.778], [6.299, 1.279, 7.818], [1.153, 13.448, 14.004], [4.084, 6.154, 2.427], [2.233, 9.294, 3.132], [5.675, 6.939, 11.839], [7.043, 4.402, 8.833], [5.771, 12.175, 12.775], [8.823, 3.226, 5.223], [8.594, 0.016, 14.188], [12.113, 4.067, 3.953], [9.455, 8.697, 3.281], [3.355, 7.515, 4.204], [0.554, 14.448, 6.013], [14.398, 6.699, 5.1], [12.293, 5.658, 5.635], [9.575, 4.064, 1.173], [4.579, 12.707, 6.679], [9.512, 14.344, 6.905], [8.049, 2.37, 11.77], [5.397, 14.441, 1.437], [5.331, 10.917, 1.711], [14.241, 6.975, 2.848], [6.439, 6.398, 2.377], [11.771, 5.523, 12.104], [0.789, 2.977, 3.174], [6.614, 3.667, 4.534], [5.076, 7.71, 7.921], [11.443, 6.591, 9.999], [2.588, 12.813, 9.607], [7.293, 10.302, 12.681], [3.337, 9.471, 13.646], [2.17, 1.082, 3.219], [13.976, 14.264, 12.716], [5.226, 4.495, 6.258], [5.663, 13.286, 4.742], [12.552, 12.77, 1.376], [4.789, 2.216, 1.605], [14.293, 4.668, 14.426], [0.788, 10.956, 7.319], [9.368, 6.353, 3.547], [0.316, 13.002, 1.77], [7.523, 11.67, 4.793], [3.691, 1.534, 4.9], [13.135, 10.843, 11.593], [12.553, 2.037, 1.336], [12.598, 1.87, 7.086], [4.003, 5.958, 13.148]]}}, "structure_relaxed_by_dft": {"cubic_cell_side_angstrom": 14.532, "positions_angstrom": {"As": [[3.93, 11.629, 14.451], [12.271, 0.113, 6.545], [10.999, 4.901, 2.551], [7.983, 6.559, 13.586], [5.94, 6.305, 5.851], [2.726, 7.167, 9.593]], "Se": [[6.639, 9.923, 5.628], [2.03, 9.91, 11.855], [11.455, 3.239, 8.528], [1.493, 3.455, 9.312], [12.33, 0.281, 2.727], [3.463, 14.043, 11.504], [3.626, 10.407, 10.168], [1.252, 4.861, 1.259], [6.667, 13.639, 7.896], [2.5, 7.655, 7.222], [1.301, 10.804, 6.15], [6.999, 7.815, 0.854], [9.574, 9.371, 10.06], [8.705, 4.731, 10.428], [13.52, 6.084, 9.254], [10.111, 9.516, 4.927], [11.008, 2.456, 0.02], [6.914, 10.529, 7.889], [12.742, 10.109, 13.844], [13.239, 9.62, 2.845], [9.721, 13.459, 14.391], [9.521, 1.105, 10.768], [10.301, 11.139, 11.44], [5.804, 3.502, 14.363], [13.537, 7.928, 13.868], [9.244, 10.679, 8.121], [11.686, 6.401, 14.155], [0.554, 7.381, 10.546], [3.643, 10.764, 3.393], [6.93, 0.349, 1.785], [3.396, 4.824, 9.441], [7.907, 6.171, 7.28], [5.489, 0.716, 11.309], [4.937, 1.909, 9.357], [1.497, 2.105, 12.927], [9.812, 8.057, 13.213], [4.741, 4.142, 12.326], [11.594, 2.118, 10.628], [12.697, 13.617, 8.679], [9.117, 0.904, 4.904], [12.559, 9.963, 4.957], [8.642, 11.59, 0.689], [1.299, 0.102, 6.256], [12.619, 11.317, 8.107], [0.587, 3.687, 11.493], [6.773, 1.439, 7.983], [0.695, 12.996, 13.364], [4.178, 5.821, 2.092], [2.253, 8.922, 2.958], [6.524, 7.4, 11.805], [6.921, 4.64, 8.813], [5.751, 12.047, 12.918], [8.456, 3.179, 5.073], [7.985, 0.568, 14.213], [11.804, 3.858, 4.621], [9.652, 8.483, 2.938], [3.227, 6.993, 3.886], [0.302, 12.717, 5.302], [14.281, 6.6, 4.929], [12.195, 5.835, 5.772], [9.525, 3.147, 1.73], [4.791, 13.159, 6.582], [9.921, 0.211, 7.0], [8.249, 2.897, 11.741], [4.72, 0.208, 1.081], [5.273, 10.784, 1.698], [13.793, 7.224, 2.767], [6.518, 6.087, 2.362], [11.564, 4.97, 12.192], [0.899, 3.723, 3.263], [6.173, 3.256, 4.445], [4.852, 7.769, 7.455], [11.69, 6.684, 10.523], [3.019, 12.635, 9.703], [7.482, 10.543, 13.436], [3.245, 9.401, 13.773], [1.482, 1.421, 2.827], [14.297, 0.442, 12.684], [4.927, 4.141, 6.251], [5.625, 13.233, 4.385], [12.776, 12.856, 1.507], [4.157, 2.538, 1.172], [13.92, 4.714, 14.376], [0.24, 10.53, 8.313], [9.308, 6.231, 3.627], [0.575, 12.813, 1.213], [7.526, 11.791, 4.544], [2.844, 0.848, 4.626], [12.603, 10.854, 11.604], [12.922, 2.093, 1.357], [13.202, 2.238, 7.377], [4.594, 6.473, 12.733]]}}, "structure_as_vasp_had_left_it": {"cubic_cell_side_angstrom": 14.523, "positions_angstrom": {"As": [[4.08, 11.578, 14.318], [11.76, 14.162, 6.622], [11.005, 5.158, 2.416], [7.748, 6.456, 13.527], [6.25, 6.473, 6.244], [2.354, 7.33, 9.799]], "Se": [[6.614, 9.825, 6.032], [1.953, 10.293, 11.811], [11.469, 2.792, 8.719], [1.18, 3.457, 8.991], [12.125, 0.316, 2.686], [3.143, 14.276, 11.241], [3.459, 10.719, 9.999], [1.835, 4.79, 0.67], [6.126, 13.523, 8.0], [2.758, 7.473, 7.434], [1.103, 11.66, 5.312], [6.773, 7.743, 0.83], [10.154, 9.794, 9.732], [8.952, 4.503, 10.677], [13.08, 6.715, 8.974], [10.213, 9.424, 5.182], [11.197, 2.721, 14.436], [6.898, 10.496, 8.34], [13.387, 10.275, 13.807], [12.868, 9.123, 2.515], [9.906, 12.835, 0.064], [9.136, 0.768, 10.742], [10.559, 11.082, 11.653], [5.923, 3.448, 14.427], [14.249, 8.075, 13.671], [9.042, 11.403, 8.376], [12.442, 6.682, 14.171], [0.129, 8.191, 9.976], [3.648, 10.666, 3.295], [7.191, 0.036, 1.99], [2.461, 4.949, 10.294], [8.253, 6.204, 7.583], [5.308, 0.69, 11.105], [4.931, 2.228, 9.407], [0.901, 2.362, 12.518], [9.318, 8.065, 12.913], [4.716, 3.879, 12.452], [11.385, 1.275, 10.59], [12.336, 12.926, 8.639], [8.837, 0.756, 5.093], [12.585, 9.985, 4.56], [8.639, 10.966, 0.523], [1.792, 0.883, 6.326], [12.823, 10.818, 7.712], [14.049, 2.959, 10.565], [6.196, 1.257, 7.593], [1.351, 13.447, 13.974], [4.197, 5.565, 2.59], [2.263, 8.794, 2.924], [6.189, 7.131, 11.777], [7.352, 4.392, 8.855], [5.846, 12.079, 12.868], [8.615, 3.117, 5.081], [8.467, 0.23, 0.037], [11.993, 3.902, 4.321], [9.381, 8.487, 3.273], [3.258, 7.046, 4.147], [0.318, 13.879, 5.365], [14.154, 6.69, 5.204], [12.08, 5.628, 5.85], [9.598, 3.396, 1.492], [4.407, 12.711, 6.562], [9.504, 0.157, 7.251], [8.281, 2.674, 11.914], [5.028, 0.022, 1.081], [5.325, 10.714, 1.656], [13.927, 6.88, 2.957], [6.502, 6.111, 2.489], [11.803, 5.418, 12.242], [1.071, 4.085, 2.792], [6.356, 3.446, 4.589], [5.057, 7.581, 8.031], [11.366, 7.02, 10.571], [2.614, 12.836, 9.483], [7.582, 10.192, 13.071], [3.24, 9.414, 13.523], [1.468, 1.76, 2.87], [14.305, 0.187, 12.886], [5.245, 4.28, 6.506], [5.46, 13.023, 4.528], [12.934, 12.886, 1.62], [4.443, 2.3, 1.301], [0.039, 4.302, 13.789], [0.62, 10.73, 7.429], [9.299, 6.167, 3.754], [0.72, 13.138, 1.769], [7.423, 11.58, 4.792], [3.163, 1.358, 4.451], [12.912, 11.34, 11.763], [12.913, 2.101, 1.424], [12.921, 1.706, 7.228], [4.271, 6.193, 12.718]]}}, "notes_on_the_results": {"why_null": "Values of youngs_modulus_gpa, bulk_modulus_gpa and shear_modulus_gpa that aren't known to be sound are left out."}, "run_times": ["melt and quench on a learned NEP in LAMMPS, and an anneal on PET-MAD-S 1.6, 6 runs (98 to 104 atoms): 650 to 712 s each on 4 vCPUs (Intel Xeon).", "r²SCAN+rVV10 relaxation in our DFT code, 6 runs (98 to 104 atoms): 136 to 973 s each on 8 vCPUs (Intel Xeon).", "r²SCAN optical spectrum and HSE06 levels in our DFT code, 6 runs (98 to 104 atoms): 209 to 357 s each on 16 vCPUs (Intel Xeon)."]}